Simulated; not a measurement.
{"formula": "Ba3ThSe5S2", "space_group": "Imm2", "property": "point defect", "of": {"defect": "Cl on S's site"}, "method": {"name": "r²SCAN+rVV10 supercell at one k-point, searched from several starting structures in PBEsol, corrected for its size, and set against HSE06's band edges", "program": "VASP 6.6.1, with our DFT code for the band edges and the permittivity, and pydefect 0.10.1 for the correction", "known_error": "Twenty donors' levels were 0.15 eV from measured ones on average, but the seven deeper than 0.1 eV were 0.4 off and the worst 1.4, and localised holes were up to 0.8 eV too deep; formation energies were 0.5 eV off for Schottky and Frenkel pairs, nearly all in halides, and a like calculation of neutral oxygen vacancies was 0.8 eV off."}, "notes": ["Charges from +1 to −1 were calculated, in a supercell of 55 atoms whose images lie 11.7 Å apart. There, at one mean-value k-point, away from Γ, VASP relaxed eleven defect structures with PBEsol, and then, with r²SCAN+rVV10, the best at each charge that the defect held. A relaxation stops, often at its first step in the second functional, once it is predicted to gain under 4 meV more in the first or 8 meV in the second, and that gain is counted. One that runs out of steps may have up to 50 meV left. The size correction (after Kumagai and Oba) uses a static permittivity of 10.3 to 13.3 by axis.", "The remaining notes are on the crystal's structure and ground state.", "The gap in r²SCAN+rVV10 is typically 20 to 30% too narrow, by our tests."], "caution": "Some of these results are doubtful; see the notes after them.", "values": {"host_band_gap_eV": 2.48, "stable_charges": [1, 0, -1], "transition_levels": [{"charges": "+1/0", "above_valence_band_eV": 0.8, "below_conduction_band_eV": 1.69}, {"charges": "0/-1", "above_valence_band_eV": 0.86, "below_conduction_band_eV": 1.62, "kind": "hole localised at the defect"}], "formation_energy_with_fermi_level_at_valence_band_top_eV": {"+1": 0.17, "0": 0.96, "-1": 1.83}, "formation_energy_with_fermi_level_in_mid_gap_eV": 0.59, "growth_for_these_energies": {"favours_the_defect": "most", "chemical_potentials_from_elements_at_0_K_eV": {"Cl": -2.22, "S": -0.47}, "in_equilibrium_with": ["the phases into which the crystal would decompose, in its place", "solid BaSe from the Materials Project", "solid BaSe₃ from the Materials Project", "solid BaTh₂S₅ from the Materials Project", "solid Ba₃ThSe₇ from the Materials Project", "solid BaCl₂ from the Materials Project"]}, "unpaired_electrons": {"+1": 0, "0": 1, "-1": 0}, "capture_of_a_carrier": {"charge_before": 0, "captures": "electron", "zero_phonon_line_eV": 1.62, "relaxation_energy_eV": 0.63, "mean_phonon_energy_meV": 21, "huang_rhys_factor": 30.1, "classical_barrier_to_nonradiative_capture_eV": 0.39, "emission_peak_if_radiative_eV": 0.99, "emission_width_at_300_K_eV": 0.44}}, "structure": {"cell": {"a": 5.818, "b": 12.45, "c": 9.342}, "sites": [["Ba", "2a", 0, 0, 0], ["Ba", "4d", 0, 0.2625, 0.2986], ["Th", "2b", 0, 0.5, 0.92], ["Se", "2a", 0, 0, 0.3603], ["Se", "4d", 0, 0.2652, 0.9537], ["Se", "4d", 0, 0.4046, 0.6177], ["S", "4c", 0.3196, 0, 0.7088]], "relaxed_in": "r²SCAN+rVV10", "starting_structure": "a calculated one, made by putting other elements into a structure from the Materials Project or the Crystallography Open Database and relaxing it with the learned potential PET-OMat"}, "ground_state": {"method": "r²SCAN+rVV10", "program": "our DFT code", "energy_above_hull_meV_per_atom": 33, "magnetic_order": "none"}, "notes_on_the_results": {"notes": ["Aligned by the mean electrostatic potential, HSE06's valence-band top lies 0.29 eV below r²SCAN+rVV10's, and its conduction-band bottom 0.39 eV above r²SCAN+rVV10's, whose gap is 1.80 eV with the supercell's settings. These values leave out spin–orbit coupling, which narrows the ground state's gap by 0.05 eV. Unless it is said below, a deep level stays put while those edges move, so its depth changes by that edge's shift.", "At the level (0/−1) the hole is localised on and around one S (one with 3 Ba and 1 Th neighbours). Its energy is taken from the orbital that it empties, in the distorted cell with that orbital filled, since r²SCAN would spread it out, and moves with the valence-band top from r²SCAN to HSE06.", "At a charge of +1, it has 1 Th at 2.97 Å, 3 Ba at 3.16 to 3.28 Å and 2 S at 3.22 to 3.55 Å, where S had 2 S at 2.10 to 3.72 Å, 1 Th at 2.89 Å and 3 Ba at 3.25 to 3.30 Å, and one S atom has moved 1.1 Å away from the defect's site. At a charge of −1, it has 1 Th at 3.03 Å, 3 Ba at 3.05 to 3.42 Å, 2 S at 3.11 to 3.20 Å and 1 Se at 3.43 Å, where S had 1 S at 2.10 Å, 1 Th at 2.89 Å and 2 Ba at 3.25 Å, and lies 0.7 Å off the site. At a charge of 0 the defect has the localised hole. 52% of its orbital is on one S, with 24% on one Se and 6% on one Cl nearby. The S's bond to Th, of 2.76 Å, lengthens by 0.05 Å, and its 3 bonds to Ba, of 3.08 to 3.28 Å, lengthen by 0.16 Å. The S moves 0.20 Å relative to those neighbours.", "These energies put the crystal 33 meV per atom above its competing phases of other formulas, so it is taken as level with them, which narrows the chemical potentials' range or fixes them.", "At a charge of 0 the defect can capture an electron from the conduction-band bottom, which frees 1.62 eV. The atoms then move, by 4.3 amu^½ Å in mass-weighted distance, and give 0.63 eV to phonons, so the emission peaks at 0.99 eV. Of that relaxation, 0.14 eV is the correction for the cell's size, mostly for the ions' polarisation beyond it. The motion and its forces are only those within the cell. By the forces that set off that motion, the phonons' mean energy is 21 meV, and so the Huang–Rhys factor is 30. That makes the band 0.27 eV wide at half its height in the cold, and 0.44 eV at 300 K. The two states' parabolas cross 0.39 eV up, which is the classical barrier to capture without light. Any error in HSE06's gap passes into these energies. Stiff modes rule the phonons' mean energy, so the Huang–Rhys factor is a lower bound. The electron is taken from its band's edge, though by this method it first traps itself in this crystal, by 0.76 eV, which would lower the zero-phonon line by as much. In our tests in GaN, this method's emission peaks were 0.15 to 0.9 eV too low.", "Cl₂ is taken as no richer than at 1000 K and 1 bar, and all else is at 0 K. With the Fermi level less than 0.65 eV below the conduction-band bottom its energy is below zero, so it would form until it had pushed the Fermi level back.", "The charge 0 is stable by only 0.03 eV, which is within this method's error, so it may not be stable at all. Only the nearest neighbours are listed, so longer bonds may be left out. HSE06 often makes so wide a gap too narrow, by a few tenths of an eV or, in the widest, by over 2 eV, so levels may lie further from one edge or both than is given, and one just inside the true gap may be missed. The edges' error also passes into the formation energies of charged states, and of those with a shallow or localised carrier."]}, "run_times": {"this_property": ["Our DFT code, r²SCAN single point, 2 runs (11 atoms): 14 s (32 k-points) and 29 s (135 k-points) on 4 vCPUs (Intel Xeon).", "Our DFT code, r²SCAN single point with band energies, 4 runs (11 atoms): from 14 s (32 k-points, bands at 17 k-points) to 38 s (32 k-points, bands at 57 k-points) on 4 vCPUs, summing to 93 s.", "Our DFT code, HSE06 single point with band energies (11 atoms, 32 k-points, bands at 2 k-points): 1.9 min on 16 vCPUs (Intel Xeon).", "Our DFT code, r²SCAN DFPT Γ-point phonons, permittivity and Born charges with their ground state (11 atoms, 45 k-points, further k-points of its own for the field's response): 35 s on 16 vCPUs (AMD EPYC).", "pydefect, finite-size charge corrections, 25 runs: 2 s each on 4 vCPUs, summing to 50 s.", "Its runs, timed or not, include those on the perfect crystal, and any on an element, but not those behind its hull of competing phases."]}}